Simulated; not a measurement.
{"formula": "Cr4SiSe8", "space_group": "F-43m", "property": "infrared spectrum", "method": {"name": "r²SCAN, from the harmonic vibrations at Γ and the Born charges, with those charges from Berry phases, and with the electronic permittivity in PBEsol+U (U = 2.8 eV on Cr)", "program": "dft", "known_error": "In our tests of r²SCAN on 200 measured infrared and Raman lines of 41 crystals, half of the frequencies were within 1.6% and nine in ten within 7%, soft ones worst, but no intensity was compared with a measurement; none of those tests was on a magnet."}, "notes": ["By symmetry, the optical modes are 3A1 + 3E, seen in Raman spectra alone; 6T2, seen in both Raman and infrared spectra; and 3T1, seen in neither.", "Only a few kinds of bond are examined in naming a mode's motion, so it may also stretch others.", "The magnetic order has less symmetry than the atoms, and the modes are averaged over its domains, so any splitting that it causes is left out.", "The lines are at their harmonic, transverse frequencies. Stability away from Γ wasn't calculated. Intensities are areas, averaged over directions and for a mole of the formula as it's written. A relative one has the largest as 100, and is null where symmetry forbids the line. Only the main shares of the kinetic energy are given.", "The remaining notes are on the crystal's structure and ground state.", "r²SCAN can choose the wrong magnetic order, or give one to a crystal that really has none."], "caution": "Some of these results are doubtful; see the notes after them.", "structure": {"cell": {"a": 10.414}, "sites": [["Cr", "16e", 0.3825, 0.3825, 0.3825], ["Si", "4a", 0, 0, 0], ["Se", "16e", 0.1294, 0.1294, 0.1294], ["Se", "16e", 0.6183, 0.6183, 0.6183]], "relaxed_in": "r²SCAN", "starting_structure": "a calculated one, made by putting other elements into a structure from the Materials Project or the Crystallography Open Database and relaxing it with the learned potential PET-OMat"}, "values": {"infrared_active_lines": 6, "strongest_line_cm-1": 362, "its_intensity_km_per_mol": 1234, "total_intensity_km_per_mol": 2587, "highest_polar_longitudinal_frequency_cm-1": 370, "lines": [{"frequency_cm-1": 94, "symmetry": "T1", "relative_intensity": null, "raman_active": false, "kinetic_energy": "Se 68%, Cr 32%"}, {"frequency_cm-1": 112, "symmetry": "T2", "relative_intensity": 3, "raman_active": true, "kinetic_energy": "Se 76%, Cr 17%"}, {"frequency_cm-1": 128, "symmetry": "T2", "relative_intensity": 7, "raman_active": true, "kinetic_energy": "Se 88%"}, {"frequency_cm-1": 135, "symmetry": "T1", "relative_intensity": null, "raman_active": false, "kinetic_energy": "Se 99%"}, {"frequency_cm-1": 139, "symmetry": "E", "relative_intensity": null, "raman_active": true, "kinetic_energy": "Se 83%, Cr 17%"}, {"frequency_cm-1": 145, "symmetry": "E", "relative_intensity": null, "raman_active": true, "kinetic_energy": "Se 86%"}, {"frequency_cm-1": 174, "symmetry": "A1", "relative_intensity": null, "raman_active": true, "kinetic_energy": "Se 89%"}, {"frequency_cm-1": 183, "symmetry": "T2", "relative_intensity": 0, "raman_active": true, "kinetic_energy": "Se 98%"}, {"frequency_cm-1": 209, "symmetry": "A1", "relative_intensity": null, "raman_active": true, "kinetic_energy": "Se 100%"}, {"frequency_cm-1": 242, "symmetry": "E", "relative_intensity": null, "raman_active": true, "kinetic_energy": "Cr 69%, Se 31%", "motion": "stretches Cr–Se"}, {"frequency_cm-1": 245, "symmetry": "T1", "relative_intensity": null, "raman_active": false, "kinetic_energy": "Cr 67%, Se 33%", "motion": "stretches Cr–Se"}, {"frequency_cm-1": 259, "symmetry": "T2", "relative_intensity": 57, "raman_active": true, "kinetic_energy": "Cr 72%, Se 27%", "motion": "stretches Cr–Se"}, {"frequency_cm-1": 284, "symmetry": "T2", "relative_intensity": 42, "raman_active": true, "kinetic_energy": "Cr 70%, Se 27%", "motion": "stretches Cr–Se"}, {"frequency_cm-1": 293, "symmetry": "A1", "relative_intensity": null, "raman_active": true, "kinetic_energy": "Cr 89%", "motion": "stretches Cr–Se"}, {"frequency_cm-1": 362, "symmetry": "T2", "relative_intensity": 100, "raman_active": true, "kinetic_energy": "Si 82%", "motion": "stretches Si–Se"}]}, "ground_state": {"method": "r²SCAN", "program": "dft", "energy_above_hull_meV_per_atom": 40, "magnetic_order": "antiferromagnetic"}, "notes_on_the_results": {"notes": ["HSE06 gave no electronic permittivity. The response to a field didn't converge with the k-points of our usual mesh, and no finer one was run. So PBEsol stood in for HSE06, with a U of 2.8 eV on Cr. In our tests PBEsol+U's value was 8 to 34% above HSE06's in seven magnets, and 81% in one with a narrow gap, so it doesn't compare well with another crystal's in HSE06.", "The Born charges, as means over directions and each element's atoms, are 1.99 for Cr, 2.90 for Si and −1.36 for Se. A line's dipole needn't follow from the mean Born charges, since their principal values run from 1.55 to 2.87 for Cr and from −3.02 to −0.52 for Se. A flat surface's strongest phonon polariton, at which the permittivity is −1, lies at 369 cm⁻¹.", "The remaining notes are on the crystal's structure and ground state.", "Without a U, the gap in r²SCAN of a compound with moments on an open d shell can be several times too narrow."]}, "run_times": {"this_property": ["r²SCAN finite-difference Γ-point phonons with their ground state (26 atoms, 64 k-points, spin-polarised): 19 min on 16 vCPUs (Intel Xeon).", "r²SCAN single point with Berry-phase polarisation, 15 runs (26 atoms, 100 k-points, spin-polarised): 21 s to 3.7 min each on 16 vCPUs, summing to 31 min.", "HSE06 single point (26 atoms, 3×3×3 k-mesh, spin-polarised): 89 s on 16 vCPUs (AMD EPYC).", "HSE06 DFPT permittivity and Born charges with their ground state (26 atoms, 3×3×3 k-mesh, spin-polarised): 7.8 h on 32 vCPUs (AMD EPYC).", "PBEsol+U single point, 7 runs (26 atoms, spin-polarised): from 25 s (3×3×3 k-mesh) to 81 s (64 k-points) on 4 vCPUs, summing to 7.5 min.", "PBEsol+U search for the lowest filling of the orbitals (26 atoms, 4 k-points, spin-polarised, light settings): 14 s on 4 vCPUs (AMD EPYC).", "PBEsol+U single point with band energies, 2 runs (26 atoms, 64 k-points, spin-polarised): 12 s (bands at 3 k-points) and 79 s (bands at 43 k-points) on 16 vCPUs.", "PBEsol+U DFPT permittivity and Born charges with their ground state (26 atoms, 64 k-points, further k-points of its own for the field's response, spin-polarised): 5.0 min on 16 vCPUs (AMD EPYC).", "Together these used 266 vCPU-hours."]}}